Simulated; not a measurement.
{"formula": "Fr2PbBr2Cl2", "space_group": "I4/mmm", "property": "band gap", "method": {"name": "HSE06, without phonons or spin–orbit coupling, but for the values that name the coupling", "program": "dft", "known_error": "In our tests on ten halides of Tl or Pb, HSE06 without spin–orbit coupling missed the measured gap by 0.3 eV on average, either way."}, "notes": ["The change that spin–orbit coupling makes to the gap is from HSE06 made self-consistent with it.", "If this is a halide perovskite, its gap with the coupling is far too narrow: in our tests by 0.5 eV with germanium, and in static cubic cells by 1.1 to 2.1 with tin and 1.5 with lead.", "Coordinates of k are in the reciprocal axes of the conventional cell.", "The remaining notes are on the crystal's structure and ground state.", "Nearly all the compounds of Fr from which the hull is built are copies of like elements' compounds, so a missing competing phase is likelier than usual."], "values": {"band_gap_eV": 3.25, "gap_type": "direct", "valence_top_at": "zone-boundary point k = (0.5, 0.5, 0)", "conduction_bottom_at": "zone-boundary point k = (0.5, 0.5, 0)", "least_direct_gap_eV": 3.25, "band_gap_with_spin_orbit_eV": 2.33, "least_direct_gap_with_spin_orbit_eV": 2.33}, "structure": {"cell": {"a": 5.619, "c": 18.225}, "sites": [["Fr", "4e", 0, 0, 0.3634], ["Pb", "2a", 0, 0, 0], ["Br", "4e", 0, 0, 0.1646], ["Cl", "4c", 0, 0.5, 0]], "relaxed_in": "r²SCAN+rVV10", "starting_structure": "a guess, made by putting other elements into another crystal's structure, with its cell estimated from like compounds, by learned potentials and a fit to DFT's volumes"}, "ground_state": {"method": "r²SCAN+rVV10", "program": "dft", "energy_above_hull_meV_per_atom": 1, "band_gap_eV": 2.85, "band_gap_with_spin_orbit_eV": 1.95, "magnetic_order": "none"}, "run_times": {"this_property": ["HSE06 single point with band energies, 2 runs (7 atoms, bands at 1 k-point): 12 s (3×3×3 k-mesh) and 14 s (32 k-points) on 16 vCPUs.", "HSE06+SOC single point with band energies (7 atoms, 3×3×3 k-mesh, bands at 1 k-point): 4.0 min on 32 vCPUs (Intel Xeon).", "Together these used 2.2 vCPU-hours."]}}